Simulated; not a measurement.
{"formula": "YNi4In", "space_group": "F-43m", "property": "surface energy and work function", "of": {"face": "(1 1 0)", "terminations": ["2 Ni, with YNi2In at 1.23 Å beneath it as cut", "YNi2In, with 2 Ni at 1.24 Å beneath it as cut"]}, "method": {"name": "r²SCAN on a slab", "program": "dft", "known_error": "In our r²SCAN tests, work functions were 0.2 eV too low on average and up to 0.7 (37 faces of 16 crystals), and five elements' mean surface energies within 21% of measurement; compounds' are untested."}, "notes": ["The slab has no spin, so any moment that Ni would take up at the face is left out.", "The surface stress is rough: in our test on one face of a metal, it went from 0.8 to 1.9 N/m with the mesh and the thickness.", "The cut breaks 20.3 Ni–In (2.89 Å), 20.3 Y–Ni (2.90 Å), 17.4 Ni–Ni (2.45 to 2.49 Å) and 5.8 Y–In (3.03 Å) bonds per nm², for the two new faces together.", "The slab's two sides differ, so its energy and stress are their means, and any pair of numbers is in the order of the terminations.", "The slab is bare and stoichiometric. A learned potential (PET-OMat) chose its cut and starting positions, from which r²SCAN relaxed it, with its middle held. A reconstruction may have been missed, and no other thickness was tried."], "structure": {"cell": {"a": 6.989}, "sites": [["Y", "4a", 0, 0, 0], ["Ni", "16e", 0.6238, 0.6238, 0.6238], ["In", "4c", 0.25, 0.25, 0.25]], "relaxed_in": "r²SCAN", "starting_structure": "a calculated one from the Materials Cloud three-dimensional crystals database, as copied in the data set Massive Atomic Diversity", "slab": {"atoms": 30, "thickness_A": 12.4, "surface_cell": {"a": 4.94, "b": 6.99, "gamma": 90.0}}}, "values": {"mean_surface_energy_J_per_m2": 1.76, "work_function_eV": [4.1, 3.6], "mean_tensile_surface_stress_averaged_over_directions_N_per_m": 1.6, "outer_atoms_move_out_from_slab_middle_A": [{"Ni": -0.25}, {"Y": 0.03, "In": 0.07, "Ni": -0.25}]}, "ground_state": {"method": "r²SCAN", "program": "dft", "energy_above_hull_meV_per_atom": 0, "magnetic_order": "none"}, "notes_on_the_results": {"notes": ["Another cut of this face gives 1.77 J/m²."]}, "run_times": {"this_property": ["The learned potential PET-OMat, first guess at the structure, which DFT may not use (6 atoms): 7 s on 4 vCPUs (AMD EPYC).", "The learned potential PET-OMat, screening and relaxations of candidate slabs, 3 runs (at most 112 atoms): from 64 s (1 face) to 2.6 min (7 faces) on 16 vCPUs, summing to 5.0 min.", "r²SCAN relaxation in a fixed cell, 6 runs (cell with vacuum): from 13 s (24 atoms, 64 k-points, 4 steps) to 3.3 min (48 atoms, 40 k-points, 4 steps) on 16 vCPUs, summing to 9.4 min.", "r²SCAN single point, 8 runs: from 21 s (12 atoms, 1,216 k-points) to 2.6 min (12 atoms, 1,309 k-points) on 16 vCPUs, summing to 8.9 min.", "r²SCAN single point, 3 runs (6 atoms): from 2.1 min (2,057 k-points) to 3.9 min (2,376 k-points) on 4 vCPUs (Intel Xeon), summing to 8.3 min.", "Together these used 6.8 vCPU-hours.", "These runs were for 6 cuts of its faces together."]}}